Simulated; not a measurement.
{"formula": "NdMnGeH", "space_group": "P4/nmm", "property": "magnetic ground state among collinear orders", "method": {"name": "r²SCAN", "program": "our DFT code", "known_error": "On metals of V to Ni other than oxides and halides in our tests, it told rightly whether a magnet has a net moment or is an antiferromagnet in 82 of 96, made strong magnets' net moments 14% too large on average, and gave moments to 13 of 22 that have no magnetic order. Its competing phases and elements may have used one too. Put on one zero, their energies agreed within 0.13 meV per atom in nine of ten, but about one magnetic run in fifty ended in another state."}, "notes": ["The moments are spins alone, and a site's is that within a sphere whose radius is about 0.4 of its atom's shortest bond.", "Nd is calculated as trivalent, with its 4f electrons held in the core, so their moment and levels are left out. Its PAW file is pslibrary's, regenerated with an added f projector that was set by agreement with VASP.", "r²SCAN can give a metal moments that are too large, or that the real one lacks, and can choose the wrong order."], "caution": "Some of these results are doubtful; see the notes after them.", "structure": {"origin_choice": 2, "cell": {"a": 4.101, "c": 7.944}, "sites": [["Nd", "2c", 0.25, 0.25, 0.3443], ["Mn", "2a", 0.75, 0.25, 0], ["Ge", "2c", 0.25, 0.25, 0.8065], ["H", "2b", 0.75, 0.25, 0.5]], "relaxed_in": "r²SCAN", "starting_structure": "a calculated one from the Open Quantum Materials Database"}, "values": {"magnetic_order_without_4f_moments": "antiferromagnetic", "kind_of_order_is_decided_in_this_method": true, "net_moment_without_4f_moments_μB_per_formula_unit": 0.0, "site_moments_without_4f_moments_μB": {"Mn": [3.73, -3.73]}, "list_of_orders": [{"order": "the ground state's order (spins opposed in all of the Mn–Mn pairs at 2.91 Å, none at 4.12 Å and none at 7.99 Å)", "energy_meV_per_magnetic_atom": -213}, {"order": "spins opposed in all of the Mn–Mn pairs at 2.91 Å, none at 4.12 Å and all at 7.99 Å", "energy_meV_per_magnetic_atom": -180}, {"order": "spins opposed in half of the Mn–Mn pairs at 2.91 Å, all at 4.12 Å and all at 7.99 Å", "energy_meV_per_magnetic_atom": -87}, {"order": "spins opposed in half of the Mn–Mn pairs at 2.91 Å, half at 4.12 Å and all at 7.99 Å", "energy_meV_per_magnetic_atom": -83}, {"order": "parallel spins", "energy_meV_per_magnetic_atom": 0}]}, "ground_state": {"method": "r²SCAN", "program": "our DFT code", "energy_above_hull_meV_per_atom": 0}, "notes_on_the_results": {"notes": ["By their coarse meshes of k-points, the list's energies can be several meV off.", "Spins are opposed in all of the Mn–Mn pairs at 2.90 Å and in none at 4.10 Å. The spins form alternating (100) layers, 2.1 Å apart.", "This is the lowest state found from nine collinear starts. The list's distances and energies, per Mn, are from rougher runs with fewer k-points, on the structure relaxed from parallel spins. With the two compared states relaxed and with the full k-points, this state lies 226 meV per Mn below parallel spins. The list leaves out further states, from −77 up.", "The ground state's bands, in r²SCAN, touch or overlap only slightly, and that functional can close a real gap."]}}